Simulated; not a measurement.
{"formula": "OsS2", "space_group": "Pa-3", "property": "relaxed structure and ground state", "method": {"name": "r²SCAN", "program": "VASP 6.6.1", "in_general": "The crystal is relaxed with density functional theory in VASP, a plane-wave PAW code, using r²SCAN, a meta-GGA functional, with spin. DFT starts from a learned potential's guess (PET-MAD or PET-OMat) where that lies near the starting structure, and from the starting structure too where the guess goes far. A few collinear magnetic orders are tried wherever a moment survives, and the relaxation keeps the starting symmetry unless such an order lowers it. All this is at 0 K, for perfectly ordered crystals, without zero-point energy, spin–orbit coupling, a Hubbard U or long-range dispersion forces. VASP gives the energies, forces and stresses, and our own optimiser moves the atoms and the cell, with the stress corrected for the finite cutoff."}, "structure": {"cell": {"a": 5.64}, "sites": [["Os", "4a", 0, 0, 0], ["S", "8c", 0.3849, 0.3849, 0.3849]], "relaxed_in": "r²SCAN", "starting_structure": "a measured one from the Crystallography Open Database", "before_relaxation": {"space_group": "Pa-3", "cell": {"a": 5.619}, "sites": [["Os", "4a", 0, 0, 0], ["S", "8c", 0.3862, 0.3862, 0.3862]]}}, "values": {"volume_Å3_per_atom": 14.95, "density_g_per_cm3": 9.42, "formation_energy_eV_per_atom": -0.501, "cohesive_energy_eV_per_atom": 5.13, "band_gap_eV": 0.14, "least_direct_gap_eV": 0.43, "magnetic_order": "none"}, "measured": ["Measured at an unlisted temperature: a = 5.619 Å (Stingl et al., Zeitschrift für Kristallographie, 1992; COD 9008419). The relaxed volume is 1.1% larger. In the measured cell, the relaxed fractional coordinates put every atom within 0.02 Å of its measured place."], "notes_on_the_results": {"notes": ["Relaxed OsS₂: space group Pa-3, 12 atoms in the primitive cell, 14.95 Å³ per atom, 9.42 g/cm³", "Neighbours: Os has 6 S at 2.36 Å [OsS₆ octahedron, angles 86 to 94°]. S has 1 S at 2.25 Å and 3 Os at 2.36 Å. The shortest Os–Os distance is 3.99 Å.", "Formation energy: −0.501 eV per atom, from hcp Os (space group P6_3/mmc) and orthorhombic S₈ (space group Fddd).", "Cohesive energy: 5.13 eV per atom, from free atoms. The elements' own are Os 8.04, S 2.93. These all leave out spin–orbit coupling, which usually lowers a free atom's energy more than a bound one's, and so would probably lower the crystal's cohesive energy.", "Magnetism: no moments survive from a start with parallel spins.", "Band gap (r²SCAN): 0.14 eV, indirect, from a point near k = (0.45, 0, 0) to Γ. The least direct gap is 0.43 eV, at Γ. Here k is in the reciprocal axes of the conventional cell."]}, "run_times": {"this_calculation": ["VASP, r²SCAN single point, 3 runs (12 atoms): from 1.9 min (108 k-points) to 2.1 min (128 k-points) on 4 vCPUs (AMD EPYC), summing to 6.1 min.", "The learned potential PET-OMat, finite-difference Hessian to precondition DFT's relaxation (12 atoms): 14 s on 4 vCPUs (Intel Xeon).", "VASP, r²SCAN relaxation (12 atoms, 54 k-points, 2 steps): 4.4 min on 4 vCPUs (AMD EPYC).", "VASP, r²SCAN single point with band energies (12 atoms, 108 k-points, bands at 79 k-points): 6.4 min on 4 vCPUs (AMD EPYC).", "Together these used 68 vCPU-minutes."]}}